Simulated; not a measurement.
{"formula": "SrCrIn5", "space_group": "P4/mmm", "property": "electric field gradients and quadrupole couplings", "method": {"name": "r²SCAN", "program": "dft", "known_error": "In our tests on 74 crystals, none a known magnet or with a U, 83 quadrupole couplings lay typically 10% from the measured ones, but small ones can be far off, and in four salts with nearly degenerate d orbitals Fe's Mössbauer splittings were mostly 1.6 to 3 times too large."}, "notes": ["The gradients are for atoms at rest. Vzz is the tensor's principal value of largest size. A coupling is the size of eQVzz/h, for the isotope's tabulated quadrupole moment Q (Stone, IAEA, INDC(NDS)-0833, 2021). A site's number counts its element's sites in the structure's order.", "Spin–orbit coupling is left out, which can move the gradients at and beside In. In our tests it moved some heavy elements' by next to nothing, and Bi's in Bi₂Se₃ by over half.", "The gradients are those of the magnetic state, whose order, uneven filling of the orbitals or slight distortion can give a site a gradient or an asymmetry that the structure's symmetry forbids. Where it makes a site's atoms differ, the largest is given. An NQR line leaves out the hyperfine field of that order, which would split it.", "The remaining notes are on the crystal's structure and ground state.", "r²SCAN puts the magnetic metals Cr, Fe and Co too low in energy beside many of their compounds, so one that has been made can seem unstable, most of all where that element is among its competing phases.", "r²SCAN can give a metal moments that are too large, or that the real one lacks, and can choose the wrong order."], "caution": "Some of these results are doubtful; see the notes after them.", "structure": {"cell": {"a": 4.842, "c": 7.731}, "sites": [["Sr", "1a", 0, 0, 0], ["Cr", "1b", 0, 0, 0.5], ["In", "1c", 0.5, 0.5, 0], ["In", "4i", 0, 0.5, 0.3028]], "relaxed_in": "r²SCAN", "starting_structure": "a guess, made by putting other elements into a known structure and scaling its cell"}, "values": {"sites": {"Sr": {"Vzz_1e21_V_per_m2": -1.4, "asymmetry": 0.0, "isotope": "87Sr", "quadrupole_coupling_size_MHz": 10.3, "highest_NQR_line_MHz": 1.72}, "Cr": {"Vzz_1e21_V_per_m2": -0.77, "asymmetry": 0.0, "isotope": "53Cr", "quadrupole_coupling_size_MHz": 2.8, "highest_NQR_line_MHz": 1.4}, "In1": {"Vzz_1e21_V_per_m2": 5.77, "asymmetry": 0.0, "Vzz_axis": "along c", "isotope": "115In", "quadrupole_coupling_size_MHz": 108, "highest_NQR_line_MHz": 18.0}, "In2": {"Vzz_1e21_V_per_m2": 15.8, "asymmetry": 0.48, "Vzz_axis": "at right angles to c", "isotope": "115In", "quadrupole_coupling_size_MHz": 294, "highest_NQR_line_MHz": 48.1}}}, "ground_state": {"method": "r²SCAN", "program": "dft", "energy_above_hull_meV_per_atom": 81, "magnetic_order": "ferromagnetic"}, "notes_on_the_results": {"notes": ["By Löwdin's projections, In1's p orbital along the axis of Vzz holds 0.56 electrons, and the two across it 0.65 each on average; In2's p orbital along the axis of Vzz holds 0.50 electrons, and the two across it 0.73 each on average. These counts move charge from anions to cations, so they compare only between sites with like neighbours, and to about 0.03 electron. In our tests such counts followed large changes of a gradient, but not always those of about 10%.", "At Sr and Cr, a coarser mesh of k-points may change the gradient by up to a quarter, or by 0.04 × 10²¹ V/m² where it is small."]}, "run_times": {"this_property": ["r²SCAN single point with electric field gradients, 2 runs (7 atoms, spin-polarised): 27 s (1,210 k-points) and 47 s (2,268 k-points) on 16 vCPUs (AMD EPYC).", "r²SCAN single point (7 atoms, 512 k-points, spin-polarised): 56 s on 4 vCPUs (AMD EPYC).", "Together these used 23 vCPU-minutes."]}}